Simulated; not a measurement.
{"subject": "A step of wet etching: the Ge–Si bond of Ge(SiH₃)(OH)₂–SiH₃, attacked in water by Br₂, as an oxidant, with 3 further water molecules", "context": "The cluster is a free molecule that stands for one site of SiGe, with no lattice to hold it. The etchant is met in bromine water, and HBr with an oxidant. Clusters and etchants are crossed systematically, so this needn't be a workable etch, and one step's rate isn't a film's etch rate.", "cluster_smiles": "[OH][Ge:1]([OH])([SiH3])[SiH3:2]", "etchant_smiles": "[Br:3][Br:4]", "numbered_atoms": "1 is the centre, 2 leaves it, and 3 or an atom like it attacks, and parts from 4. Protons on N, O, S and halogens are free to move, so the names are of the starting forms.", "total_charge": 0, "method": {"search": "A learned potential (OrbMol-v2), with a correction for the solvent that we fitted to DFT, searched at random for the complexes, intermediates and saddles, with protons passing directly or by way of the other molecules. It kept only paths on which the named etchant breaks the named bond, though a water may bind the centre too, and which leave the cluster's other bonds whole. So an attack by another of the molecules, on another bond or on a capping group may be faster. Most of that search ran on a quicker network that we taught to copy the potential, which then refined the lowest. All structures are closed shells, so no path by way of radicals, or of the solid's own electrons and holes, was searched.", "structures_and_vibrations": "B3LYP-D4 in PySCF, in a C-PCM continuum of water with SMD's radii (but at least 2 Å for metals), then converged the lowest candidates, followed each saddle downhill to both its ends by relaxations in short steps, and gave the vibrations, by differences of its forces. Its basis is def2-SVP on H to F, and def2-TZVP on heavier atoms without the main groups' f functions, with diffuse functions on N, chalcogens and halogens. Every structure, vibration and energy here is from DFT or beyond. ", "energies": "Final energies are single points by PySCF, in the def2-TZVPD basis with density fitting, in SMD's continuum of water at 25 °C, with SMD18's radii for Br and I and at least 2 Å for each metal. Elements past Kr have def2's scalar-relativistic core potentials, and there is no other relativity, no spin–orbit coupling and no counterpoise correction. The second continuum is C-PCM, with 1.2 times the van der Waals radii (1.32 Å for H, and at least 2.4 Å for metals) and no surface tensions. The values in a vacuum are on the same structures. There most ions with two or more negative charges don't bind their last electrons, which only the basis holds in. CCSD(T) is a composite estimate of its basis limit in a vacuum, with ωB97M-V's solvation energy added: Hartree–Fock in quadruple zeta, MP2's correlation extrapolated from triple and quadruple zeta (both by PySCF), and Psi4's DLPNO-CCSD(T) less its local MP2 in triple zeta, with its normal cut-offs, but for a tight one on pairs and looser ones on triples. The bases are jun-cc-pV(n+d)Z for H, B to F and Al to Cl, cc-pwCVnZ for the d block, and aug-cc-pwCVnZ less its highest diffuse shell for the heavier p block, with core potentials from Cu on. The d block's outer cores and the heavier p block's d shells are correlated, and other cores are frozen. On 14 small reactions of ours, the local approximation was 0.014 eV (0.6% of their mean size) from canonical CCSD(T) on average, and at most 0.04 eV (3%), and bound every complex a little too weakly.", "charges_and_bond_orders": "Charges, Wiberg's bond orders (both in intrinsic atomic orbitals) and frontier levels are ωB97M-V's in SMD. Atoms are numbered by their lines in that point's own structure, and angles are in degrees.", "free_energies": "A free energy adds to each method's energy the zero-point and thermal terms of a rigid rotor and harmonic oscillator, with Grimme's free-rotor entropy for soft modes, at 1 mol/L. Each state is the lowest arrangement that was found for it, with no symmetry number or entropy of conformers, so values are for one bond. Changes of conformer and of hydrogen bonds, the moves of protons away from an intermediate's centre or within the reactants' and products' complexes, and a metal's uptake of water are all taken to be fast.", "barriers_and_rates": "The barrier is the largest rise in free energy along the path, from the separate reactants, their complex, or any intermediate that is reached before that rise's top. B3LYP-D4, with estimated thermal terms, judges which minima off the path are so reached. But where such a minimum seemed deep enough to raise the barrier, and its way in lay within about 30 kJ/mol of that top, ωB97M-V at 25 °C settles it for all methods. Every method's barrier is along the path that is lowest by ωB97M-V, which needn't be its own lowest. Rates are Eyring's, with no tunnelling or recrossing. The continuum is that of pure water at 25 °C at every temperature, which is a rough stand-in for a hot or concentrated bath, and its own entropy is counted in the energy. Bringing molecules together costs a gas's entropy here, so a barrier from the separate reactants probably grows too fast with temperature, by roughly 15 kJ/mol in 100 K, and these rates give no reliable activation energy."}, "known_errors": "These calculations missed their check against measurements, in every method. On 31 measured rates of molecules in water, ωB97M-V's barriers are 13 kJ/mol (17%) off on average, which is over a hundredfold in rate. It orders 49 of 53 clearly different pairs of molecules' rates rightly, but its differences are about as far off as the measured ones are large. Against 19 etch rates of Si, Ge and their compounds, each taken as one site's barrier, it's 27 kJ/mol (30%) off, and orders only 16 of 21 clear pairs rightly, so it doesn't predict selectivities. Its 22 activation energies are 30 kJ/mol (51%) too low on average. No molecule tested an oxidation, fluoride's attack on Si, or any bond of Si or Ge but Si–O, and nothing tested HfO₂, ZrO₂, a low-k film or any III–V compound but AlN. For bonds of Ge, ωB97M-V rightly makes SiGe slower than Si in TMAH, but with a barrier 40 kJ/mol (46%) too high. That of Ge in H₂O₂ is 57 (83%) too high, which wrongly makes it slower than Si there, though it really etches far faster. The products' complex is the lowest oxidised form that was found, which may lie further steps beyond the last saddle. In our own tests, three new searches in place of the one, with an earlier and less thorough way of following them up, moved 102 barriers by 4 kJ/mol (6%) on average, 13 of them by over 10, and by at most 26. Converging and vibrating the structures again in a triple-zeta basis on every atom moved 21 smaller cases' barriers by 1.2 kJ/mol (1.4%) on average, and by at most 4. The forces leave out the grid's response. Adding it, on a finer grid, moved 34 structures' free energies by 0.3 kJ/mol on average (0.4% of a typical barrier), and by at most 3.", "separate_reactants": {"about": "The zero of every level is the cluster alone at 1 mol/L, and the etchant together with its waters at 1 mol/L, each in the continuum.", "cluster": {"centre": "Ge2", "centre's_charge": 0.85, "centre's_neighbours": [{"atoms": "Ge2–Si5", "group": "SiH₃, which leaves", "length_ang": 2.409, "bond_order": 0.93, "charge": 0.41}, {"atoms": "Ge2–O1", "group": "OH", "length_ang": 1.83, "bond_order": 0.74, "charge": -0.89, "hydrogen_bonds_accepted": 0, "angle_from_the_leaving_atom": 109}, {"atoms": "Ge2–O3", "group": "OH", "length_ang": 1.83, "bond_order": 0.74, "charge": -0.89, "hydrogen_bonds_accepted": 0, "angle_from_the_leaving_atom": 110}, {"atoms": "Ge2–Si4", "group": "SiH₃", "length_ang": 2.398, "bond_order": 0.96, "charge": 0.44, "angle_from_the_leaving_atom": 123}], "highest_filled_eV": -9.511, "lowest_empty_eV": 0.824}, "etchant_with_its_waters": {"molecules": "Br₂ + 3 H₂O", "highest_filled_eV": -10.141}}, "mechanism": "oxidation in one step", "lowest_path_found": [{"point": "the reactants' complex", "molecules": "GeSi₂H₈O₂ + Br₂ + 3 H₂O", "free_energy_at_25_C_kJ_per_mol": {"ωB97M-V": 24.2, "PBE0-D3(BJ)": 20.4, "r²SCAN-D4": 19.2, "LC-ωPBE-D3(BJ)": 24.5, "ωB97M-V in C-PCM": 22.3}, "energy_without_thermal_terms_by_ωB97M-V_kJ_per_mol": -42.4, "centre": "Ge2", "centre's_charge": 0.84, "centre's_neighbours": [{"atoms": "Ge2–Si5", "group": "SiH₃, which leaves", "length_ang": 2.404, "bond_order": 0.95, "charge": 0.43}, {"atoms": "Ge2–O1", "group": "OH", "length_ang": 1.817, "bond_order": 0.77, "charge": -0.91, "hydrogen_bonds_accepted": 0, "angle_from_the_leaving_atom": 104}, {"atoms": "Ge2–O3", "group": "OH", "length_ang": 1.835, "bond_order": 0.73, "charge": -0.85, "hydrogen_bonds_accepted": 1, "angle_from_the_leaving_atom": 109}, {"atoms": "Ge2–Si4", "group": "SiH₃", "length_ang": 2.404, "bond_order": 0.94, "charge": 0.41, "angle_from_the_leaving_atom": 123}]}, {"point": "saddle 1", "what": "Between the two ends of its descents, Ge2–Br7 forms, Si5–Br7 forms, Ge2–Si5 breaks and Br6–Br7 breaks.", "unstable_mode_per_cm": "152i", "that_mode_mostly_changes": ["Si5–Br7", "Br6–Br7", "Ge2–Si5"], "free_energy_at_25_C_kJ_per_mol": {"ωB97M-V": 89.2, "PBE0-D3(BJ)": 59.8, "r²SCAN-D4": 47.1, "LC-ωPBE-D3(BJ)": 100.0, "ωB97M-V in C-PCM": 87.9}, "energy_without_thermal_terms_by_ωB97M-V_kJ_per_mol": 27.4, "centre": "Ge2", "centre's_charge": 0.9, "centre's_neighbours": [{"atoms": "Ge2–Si5", "group": "SiH₃(Br), which leaves", "length_ang": 2.619, "bond_order": 0.66, "charge": 0.38}, {"atoms": "Ge2–O1", "group": "OH", "length_ang": 1.795, "bond_order": 0.78, "charge": -0.84, "hydrogen_bonds_accepted": 1, "angle_from_the_leaving_atom": 111}, {"atoms": "Ge2–O3", "group": "OH", "length_ang": 1.805, "bond_order": 0.76, "charge": -0.88, "hydrogen_bonds_accepted": 0, "angle_from_the_leaving_atom": 90}, {"atoms": "Ge2–Si4", "group": "SiH₃", "length_ang": 2.398, "bond_order": 0.93, "charge": 0.47, "angle_from_the_leaving_atom": 124}, {"atoms": "Ge2–Br7", "group": "Br(Br)(Si)", "length_ang": 2.971, "bond_order": 0.17, "charge": 0.05, "hydrogen_bonds_accepted": 0, "angle_from_the_leaving_atom": 62}], "other_changing_bonds": [{"atoms": "Si5–Br7", "length_ang": 2.88, "bond_order": 0.23}, {"atoms": "Br6–Br7", "length_ang": 2.51, "bond_order": 0.69}]}, {"point": "the products' complex", "molecules": "GeSi₂H₇O₂Br + Br⁻ + H₃O⁺ + 2 H₂O", "free_energy_at_25_C_kJ_per_mol": {"ωB97M-V": -286.0, "PBE0-D3(BJ)": -279.9, "r²SCAN-D4": -285.7, "LC-ωPBE-D3(BJ)": -285.1, "ωB97M-V in C-PCM": -289.1}, "energy_without_thermal_terms_by_ωB97M-V_kJ_per_mol": -367.3, "centre": "Ge2", "centre's_charge": 1.07, "centre's_neighbours": [{"atoms": "Ge2–Si5", "group": "SiH₃(O), which leaves", "length_ang": 3.192, "bond_order": 0, "charge": 1.02}, {"atoms": "Ge2–O1", "group": "OH", "length_ang": 1.773, "bond_order": 0.84, "charge": -0.86, "hydrogen_bonds_accepted": 0}, {"atoms": "Ge2–O3", "group": "O(Si)", "length_ang": 1.822, "bond_order": 0.68, "charge": -0.94, "hydrogen_bonds_accepted": 1}, {"atoms": "Ge2–Si4", "group": "SiH₃", "length_ang": 2.4, "bond_order": 0.91, "charge": 0.47}, {"atoms": "Ge2–Br7", "group": "Br", "length_ang": 2.364, "bond_order": 0.86, "charge": -0.32, "hydrogen_bonds_accepted": 0}]}], "barrier": {"at_25_C_kJ_per_mol": {"ωB97M-V": 89.2, "PBE0-D3(BJ)": 59.8, "r²SCAN-D4": 47.1, "LC-ωPBE-D3(BJ)": 100.0, "ωB97M-V in C-PCM": 87.9}, "range_over_the_methods_kJ_per_mol": 52.9, "that_range_as_percent_of_ωB97M-V's_barrier": 59, "by_ωB97M-V_it_runs": "from the separate reactants to saddle 1", "its_parts_by_ωB97M-V_kJ_per_mol": {"energy_in_a_vacuum": 11.2, "the_continuum": 16.1, "zero_point_energy": 5.9, "thermal_enthalpy": 0.2, "minus_T_times_entropy": 55.7}, "the_same_rise_by_the_structures'_B3LYP-D4_kJ_per_mol": 63.5}, "rates": [{"celsius": 25, "barrier_by_ωB97M-V_kJ_per_mol": 89.2, "log10_of_the_rate_per_second_with_1_mol_per_L_of_etchant": {"ωB97M-V": -2.8, "PBE0-D3(BJ)": 2.3, "r²SCAN-D4": 4.5, "LC-ωPBE-D3(BJ)": -4.7, "ωB97M-V in C-PCM": -2.6}, "log10_of_the_dilute_rate_constant_from_the_separate_reactants_by_ωB97M-V_L_per_mol_s": -2.8}, {"celsius": 80, "barrier_by_ωB97M-V_kJ_per_mol": 100.1, "log10_of_the_rate_per_second_with_1_mol_per_L_of_etchant": {"ωB97M-V": -1.9, "PBE0-D3(BJ)": 2.4, "r²SCAN-D4": 4.3, "LC-ωPBE-D3(BJ)": -3.5, "ωB97M-V in C-PCM": -1.8}}], "net_reaction": {"about": "That bond's reaction with the neutral reagent, between separate molecules in the continuum with no explicit water, each at 1 mol/L but for water, which is pure. The path's own products may differ from these, as by taking up water. Against eight measured equilibria, ωB97M-V's net reactions are 28 kJ/mol (109%) too favourable for the four in which HF replaces a borate's OH, and 6 (47%) off on average for the rest.", "smiles": "BrBr + [OH][Ge]([OH])([SiH3])[SiH3] >> [OH][Ge]([OH])([SiH3])[Br] + [SiH3]Br", "free_energy_at_25_C_kJ_per_mol": {"ωB97M-V": -274.4, "PBE0-D3(BJ)": -265.5, "r²SCAN-D4": -274.1, "LC-ωPBE-D3(BJ)": -272.3, "CCSD(T)": -269.2, "ωB97M-V in C-PCM": -271.8}, "energy_without_thermal_terms_by_ωB97M-V_kJ_per_mol": -275.5}, "starts_in_the_search": 7904, "series": ["Ge–SiH₃, with OH or SiH₃ on the centre, in which what changes is the number of SiH₃ groups on the centre", "Ge(SiH₃)–SiH₃, with H or OH on the centre, in which what changes is the number of OH groups on the centre", "Ge(SiH₃)–SiH₃, with OH or F on the centre, in which what changes is the number of F groups on the centre", "M(OH)₂ with two M′H₃ groups, one of which leaves, in which what changes is the elements M and M′", "Ge(SiH₃)(OH)₂–SiH₃ with each etchant"], "structures_ang": {"the separate cluster": ["O -0.869 -1.745 0.795", "Ge -0.064 -0.153 0.389", "O 0.074 0.758 1.970", "Si 2.197 -0.765 -0.128", "Si -1.464 1.079 -1.136", "H -1.830 -1.659 0.901", "H -0.764 1.171 2.234", "H 2.761 -1.532 1.010", "H 2.994 0.466 -0.354", "H 2.204 -1.599 -1.355", "H -0.835 2.392 -1.423", "H -1.609 0.303 -2.392", "H -2.795 1.282 -0.510"], "the reactants' complex": ["O -1.134 0.897 0.893", "Ge -0.243 -0.684 0.985", "O 1.004 -0.664 -0.361", "Si -1.686 -2.497 0.345", "Si 0.873 -0.578 3.111", "Br 1.422 3.073 -1.290", "Br 0.094 4.515 -2.623", "O -0.167 -0.199 -2.772", "O 2.807 1.393 0.154", "O -2.260 1.145 -1.623", "H -1.591 1.003 0.023", "H 1.702 0.010 -0.199", "H -2.841 -2.552 1.276", "H -0.938 -3.777 0.406", "H -2.171 -2.266 -1.039", "H -0.136 -0.499 4.197", "H 1.711 -1.789 3.294", "H 1.732 0.634 3.133", "H 0.308 -0.402 -1.925", "H -1.565 0.636 -2.112", "H 2.817 1.667 1.087", "H 3.740 1.384 -0.119", "H -3.066 0.615 -1.707", "H -0.414 -1.064 -3.133"], "saddle 1": ["O -0.423 -0.954 -0.838", "Ge -0.331 -0.201 0.790", "O 1.166 -0.794 1.604", "Si -2.198 -0.792 2.174", "Si 0.705 2.200 0.647", "Br -4.464 2.644 -0.583", "Br -2.087 2.047 -0.043", "O 3.393 -0.872 -0.055", "O -2.820 -1.085 -2.197", "O 1.790 -0.444 -2.277", "H 0.368 -0.749 -1.410", "H 1.966 -0.818 1.026", "H -1.870 -2.056 2.876", "H -3.375 -0.955 1.293", "H -2.394 0.315 3.137", "H 0.448 3.416 -0.150", "H 0.775 2.518 2.091", "H 1.964 1.593 0.149", "H 4.059 -0.198 0.158", "H 3.878 -1.713 -0.062", "H -2.884 -1.997 -2.516", "H -1.957 -1.048 -1.722", "H 1.842 0.488 -2.541", "H 2.449 -0.542 -1.551"], "the products' complex": ["O 1.177 0.973 -1.576", "Ge 1.511 0.745 0.150", "O -0.096 0.882 0.999", "Si 3.209 2.222 0.982", "Si -0.530 1.535 2.473", "Br -0.816 -3.820 -2.824", "Br 2.084 -1.525 0.486", "O -0.829 -0.578 -2.680", "O -1.807 -2.890 0.165", "O -1.953 -0.418 -0.377", "H 0.500 0.372 -1.971", "H -1.266 -0.210 -3.465", "H 3.412 1.861 2.401", "H 4.410 1.951 0.162", "H 2.720 3.609 0.821", "H -1.869 2.141 2.310", "H -0.570 0.470 3.502", "H 0.470 2.562 2.851", "H -1.584 -0.412 -1.331", "H -1.929 -1.418 -0.090", "H -1.530 -3.276 -0.705", "H -2.664 -3.297 0.368", "H -1.282 0.080 0.180", "H -0.768 -1.559 -2.828"]}, "run_times": ["search by a learned potential (OrbMol-v2) plus a model of solvation (24 atoms): 640 s on 32 vCPUs (AMD EPYC).", "convergence of saddles, with the descents to their ends, by B3LYP-D4 in C-PCM water, in PySCF (24 atoms): 1,110 s on 16 vCPUs (AMD EPYC).", "relaxation of the lowest candidates by B3LYP-D4 in C-PCM water, in PySCF, 2 runs (24 atoms): 426 to 837 s each on 16 vCPUs (AMD EPYC, Intel Xeon).", "vibrations by B3LYP-D4 in C-PCM water, in PySCF, 3 runs (24 atoms): 538 to 891 s each on 32 vCPUs (AMD EPYC).", "search by a learned potential (OrbMol-v2) plus a model of solvation, 2 runs (11 to 13 atoms): 35 to 252 s each on 16 vCPUs (AMD EPYC).", "relaxation of the lowest candidates by B3LYP-D4 in C-PCM water, in PySCF, 5 runs (2 to 13 atoms): 15 to 268 s each on 4 vCPUs (AMD EPYC, Intel Xeon).", "vibrations by B3LYP-D4 in C-PCM water, in PySCF (13 atoms): 110 s on 16 vCPUs (Intel Xeon).", "vibrations by B3LYP-D4 in C-PCM water, in PySCF, 4 runs (2 to 11 atoms): 10 to 253 s each on 4 vCPUs (AMD EPYC, Intel Xeon).", "search by a learned potential (OrbMol-v2) plus a model of solvation, 3 runs (2 to 10 atoms): 14 to 81 s each on 4 vCPUs (AMD EPYC, Intel Xeon).", "def2-TZVPD single points in PySCF, in four functionals in SMD water, and in ωB97M-V also in C-PCM and a vacuum, 3 runs (24 atoms): 496 to 629 s each on 8 vCPUs (AMD EPYC).", "def2-TZVPD single points in PySCF, in four functionals in SMD water, and in ωB97M-V also in C-PCM and a vacuum, 5 runs (2 to 13 atoms): 29 to 161 s each on 4 vCPUs (AMD EPYC)."]}